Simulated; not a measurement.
{"formula": "KCeI4", "space_group": "C2/m", "property": "one free layer's structure and bands, and the energy to peel it off the crystal", "method": {"name": "r²SCAN+rVV10, with HSE06 for the gap that is marked so", "program": "dft", "known_error": "Layers with moments or a Hubbard U are all but untested against measurement, and in our tests of r²SCAN+rVV10 on others its exfoliation energies lay within the wide scatter of measurements for three crystals and 35% under the one measurement for a fourth, the gaps of 11 monolayers were on average a fifth narrower than tunnelling spectra give on a substrate (which itself narrows them), and the ionisation energies of three dichalcogenides were within 0.15 eV of the usual values on a substrate, so that with the narrow gaps their affinities came out 0.4 to 0.6 eV too large, while wide-gap BN's ionisation energy was 1.5 eV too small. Those tests were all without HSE06."}, "notes": ["The gap is called direct or indirect in the zone of the layer's magnetic cell.", "X lies along the layer's a, and Y along its b.", "The f electrons may fill other orbitals in each run in HSE06 or with spin–orbit coupling, which isn't checked, so those gaps are less sure.", "The layer's other figures leave out spin–orbit coupling.", "The free layer keeps the order of spins that it has within the crystal, and no other was tried.", "The shortest contact between the crystal's layers is I–I.", "The layer was relaxed with about 14 Å of vacuum between its images, keeping its symmetry, and wasn't tested for distortions or unstable vibrations. Its cell is converged to about 0.3% by its stress, with any steps made between relaxations in fixed cells.", "The space group and the ground state are the bulk crystal's, as are the sizes of the errors in the later notes, though their warnings about the method hold for the layer too.", "The remaining notes are on the crystal's structure and ground state.", "r²SCAN leaves the 4f electron of trivalent Ce at the Fermi level, which can make an insulator a metal. A partly filled 4f shell has several states in r²SCAN, and a calculation can end in one that is up to 0.1 eV per atom above the lowest.", "r²SCAN+rVV10 can choose the wrong magnetic order, or give one to a crystal that really has none."], "caution": "Some of these results are doubtful; see the notes after them.", "values": {"exfoliation_energy_meV_per_Å2": 9.0, "exfoliation_energy_meV_per_atom": 61, "layer_band_gap_eV": 1.09, "layer_gap_is_direct": null, "layer_least_direct_gap_eV": 1.09, "layer_least_direct_gap_at": "S", "layer_band_gap_hse06_eV": 3.67, "layer_band_gap_with_spin_orbit_eV": 1.04, "layer_ionisation_energy_eV": 5.71, "layer_electron_affinity_eV": 4.62, "layer_magnetic_order": "antiferromagnetic", "layer_thickness_between_outermost_nuclei_Å": 3.59, "layer_strain_when_freed_percent": -0.2, "layer_spacing_in_the_crystal_Å": 6.82, "shortest_contact_between_layers_Å": 4.19}, "structure": {"free_layer": {"layer_group_in_its_standard_setting": "p2/m11", "cell": {"a": 8.602, "b": 9.39, "gamma": 90.0}, "columns": ["element", "x", "y", "height_Å", "moment_within_its_sphere_μB"], "atoms": [["K", 0.0, 0.0, 0.0, 0.0], ["K", 0.0, 0.5, 0.0, 0.0], ["Ce", 0.5, 0.25, 0.0, -1.03], ["Ce", 0.5, 0.75, 0.0, 1.03], ["I", 0.6429, 0.0, -1.795, 0.0], ["I", 0.6429, 0.5, -1.795, 0.0], ["I", 0.2076, 0.25, -1.782, 0.01], ["I", 0.2076, 0.75, -1.782, -0.01], ["I", 0.7924, 0.25, 1.782, 0.01], ["I", 0.7924, 0.75, 1.782, -0.01], ["I", 0.3571, 0.0, 1.795, 0.0], ["I", 0.3571, 0.5, 1.795, 0.0]], "relaxed_in": "r²SCAN+rVV10"}, "bulk_crystal": {"cell": {"a": 13.994, "b": 4.705, "c": 8.622, "beta": 102.76}, "sites": [["K", "2a", 0, 0, 0], ["Ce", "2d", 0, 0.5, 0.5], ["I", "4i", 0.1283, 0, 0.3998], ["I", "4i", 0.3679, 0, 0.1614]], "relaxed_in": "r²SCAN+rVV10", "starting_structure": "a calculated one from the Alexandria database"}}, "ground_state": {"method": "r²SCAN+rVV10", "program": "dft", "energy_above_hull_meV_per_atom": 65, "magnetic_order": "antiferromagnetic", "kind_of_order_is_decided_in_this_method": false}, "notes_on_the_results": {"notes": ["Those differ slightly, which adds to the error of any difference between the runs, and can by itself fail a check.", "The layer's gap comes out indirect, with its valence top at Y and its conduction bottom at S, but by under 0.1 eV, too little for the method to settle.", "In HSE06, by the DFT code, at the same positions and without spin–orbit coupling, the layer's gap is 3.67 eV. That is from a start with the d or f orbitals filled another way. From the usual start a spin shrank or turned over, and the run ended 2 meV per atom higher, with no atom moved. The crystal's gap in HSE06 is 3.54 eV.", "In the DFT code's r²SCAN+rVV10, the layer's gap is 1.04 eV with spin–orbit coupling and 1.09 eV without. The run with the coupling was started with the spins along the layer's normal.", "The cell given is the layer's magnetic one, with 2 times the area of its chemical cell.", "The free layer was relaxed, and its bands calculated, starting from the f orbitals that Ce fills in the crystal. No f orbital's occupation in the relaxed layer differs from the crystal's by more than 0.02 electrons, once any turn of the ion's bonds is allowed for. Such a filling can distort the layer slightly from the symmetry that is given. Some of the runs have a Hubbard U of 10⁻⁶ eV, which only makes the DFT code report those occupations.", "The remaining notes are on the crystal's structure and ground state.", "The magnetic order is undecided, since the states that were compared may fill their orbitals differently.", "Beside the open 4f shell of trivalent Ce, the gap in r²SCAN+rVV10 usually opens at the 4f levels, and one of this size was typically a third of HSE06's in our tests."]}, "run_times": {"this_property": ["r²SCAN+rVV10 single point, 6 runs (12 atoms, 36 k-points, spin-polarised): 21 to 39 s each on 16 vCPUs (Intel Xeon), summing to 2.9 min.", "r²SCAN+rVV10 single point, 7 runs (12 atoms, spin-polarised): from 44 s (36 k-points) to 2.7 min (9 k-points, cell with vacuum) on 16 vCPUs (Intel Xeon), summing to 12 min.", "r²SCAN+rVV10 relaxation in a fixed cell, 4 runs (12 atoms, 9 k-points, spin-polarised, cell with vacuum): from 92 s (3 steps) to 7.2 min (4 steps) on 16 vCPUs (Intel Xeon), summing to 13 min.", "r²SCAN+rVV10 single point with band energies, 5 runs (12 atoms, 9 k-points, spin-polarised, cell with vacuum): from 68 s (bands at 42 k-points) to 3.0 min (bands at 13 k-points) on 16 vCPUs (Intel Xeon), summing to 8.8 min.", "HSE06 single point with band energies, 2 runs (12 atoms, 4 k-points, bands at 2 k-points, spin-polarised, cell with vacuum): 12 to 15 min each on 32 vCPUs (Intel Xeon).", "HSE06 single point with band energies (12 atoms, 12 k-points, bands at 2 k-points, spin-polarised): 11 min on 16 vCPUs (Intel Xeon).", "PBEsol+U single point, 3 runs (12 atoms, 4 k-points, spin-polarised, cell with vacuum): 9 s to 7.5 min each on 16 vCPUs (Intel Xeon), summing to 8.2 min.", "PBEsol+U search for the lowest filling of the orbitals (12 atoms, 4 k-points, spin-polarised, cell with vacuum, light settings): 90 s on 16 vCPUs (Intel Xeon).", "r²SCAN+rVV10+SOC single point with band energies (12 atoms, 9 k-points, bands at 13 k-points, cell with vacuum): 16 min on 16 vCPUs (Intel Xeon).", "Together these used 34 vCPU-hours."]}}